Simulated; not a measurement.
{"step": "Al(CH3)2Cl* → Al(CH3)Cl* + CH3*", "covered_by": "CH2CHCH2*, 3 in the cell, or 2.9 a nm²", "face": "IrAl(110)", "about": "Part of a network of reactions for the thermal atomic layer deposition of IrAl on itself. The slab was cut from the crystal at rev-vdW-DF2's lattice (a = 3.006 Å), and is 6.5 Å thick, with its lowest 50% of atoms held and Al and Ir outermost. In rev-vdW-DF2 it had the lowest surface energy, by only 1 to 3%, of 8 endings of 5 low-index faces that aren't polar, each in its smallest cell, at chemical potentials midway between those of the film's equilibria with its two neighbouring solids. In rev-vdW-DF2's tests of this slab with Cl, CO and an adatom, a finer k-mesh than the energies' moved an energy of adsorption by up to 0.04 eV (2.2%), a wider cell (where the site was the same) by 0.02 eV (1.0%), and more held layers by 0.08 eV (4.1%), where the percentages are of those energies' mean size.", "method": "Plane-wave PAW DFT in our DFT code. rev-vdW-DF2 made the structures and vibrations, from starts that learned potentials proposed, and r²SCAN+rVV10, optB88-vdW and RPBE are single points on those structures. optB88-vdW is close kin to rev-vdW-DF2, so their agreement shows little. RPBE has no dispersion, so it binds large fragments too weakly, to the slab and to each other. A star marks what is adsorbed. Energies are electronic, with no zero-point energy unless they say so. PET-MAD ran with D3 dispersion. The slab is Al32Ir32, with its lowest 32 atoms held, in a cell of 1.02 nm² by 25 Å, with a dipole correction. Its k-mesh is 2×2 shifted for structures and 3×3 for energies, which are extrapolated from a Gaussian smearing of 0.2 eV. Each energy had a search for lower electronic states. rev-vdW-DF2's also tested for a magnet, and the other methods have spin only where it found one. In a bond or a structure the slab's atoms are marked (s) and the layer's (l), and z is from the slab's highest atom under the layer alone. Atoms count as bonded within 1.22 times the sum of their covalent radii plus 0.1 Å, and hollows of different stacking aren't told apart. Wavenumbers are with the slab held still, so by the reduced mass the stretch of a bond to one of its atoms is too low, by up to about half where that atom is much the lighter. The layer is held still too, so the stretch of a heavy atom's bond to one of its light atoms can be several times too low. The layer's copies are spectators, and whatever the equation names is added to them. Every structure has that same count, which stay whole on the slab but are arranged anew, and its energy is taken against the layer alone, as its own search arranged it, which needn't be the lowest way. What is added can squeeze the spectators into the rest of a small cell, which can cost more than on a wide face at this coverage. Only a metal atom that is added, bare or in a complex, may bond to spectators, and not if one of its ligands is their like. Any other bond to one counts as another species, and so as another step. Whether such a layer would form, or last at a process's temperature, isn't tested here. Each reactant and product is at its lowest found, in a cell of its own with the whole layer. But Al(CH3)2Cl* was sought by landing the free molecule, so a lower form may lie behind a barrier. A path may pass through such a form, and the values still count from the given one.", "the_layer_alone_in_rev-vdW-DF2": {"copies_by_their_bonds": {"C to 1 Ir (×3)": 3}}, "search": "The learned potential PET-MAD began 18 scans and 40 guesses with the bonds half made, tried tops in 96 further arrangements of the spectators, and refined the lowest. DFT tried 3 of its lowest paths, and a lower one may exist. Moves between sites, of the spectators too, are taken to be faster than the step.", "known_errors": ["Against 15 barriers of small molecules on Ru, Rh, Ir and NiAl, derived from measurements (three are those of functionals that match molecular beams, one of them RPBE), the mean absolute error was 0.41 eV (46% of the mean size) in rev-vdW-DF2, 0.50 (55%) in r²SCAN+rVV10, 0.35 (39%) in optB88-vdW and 0.16 (18%) in RPBE. On average rev-vdW-DF2 put the 7 from the gas 0.56 eV (77%) too low, the 5 splittings on the surface 0.29 eV (31%) too low and the 3 recombinations 0.28 eV (22%) too high. In rev-vdW-DF2, 29 differences between them of over 0.2 eV (0.87 on average) were 58% off, and 86% had the right sign. So rev-vdW-DF2 missed our pass mark (0.2 eV and 25%, with differences under 50% off and 85% right in sign). RPBE met it. Trends between faces are barely tested. No measured case had a halogen, a precursor or a large ligand, or was on Mo or a silicide.", "In all 26 whole reactions that were checked against tabulated enthalpies (of metal halides, carbonyls and RuO₄), all four methods put the way from the gaseous precursor to the film too far uphill, by a mean 1.6 to 1.9 eV a molecule (47% to 57% of the mean size). Their spread doesn't show this error, and how it's shared among the steps is unknown.", "That check is of clean faces. Among spectators only two values were checked, water's binding among O on Ru and CO's barrier to burning among O on Rh (with 0.44 of a layer, against the measured 0.5), and the mean absolute error was 0.18 eV (20% of the mean size) in rev-vdW-DF2, 0.33 (37%) in r²SCAN+rVV10, 0.18 (21%) in optB88-vdW and 0.27 (30%) in RPBE. These are too few for a pass.", "A lower arrangement may exist. A fragment that is no step's reactant has seldom had such a start.", "Of 161 random states and tops on covered faces, a search twice as long from another seed found one lower by over 0.1 eV for 29 (18%), by 1.12 eV at most, and only a higher one for 25. It found one for 1 of the 2 that had none.", "In 14 random cases with no spin in the narrower cells, VASP's r²SCAN+rVV10 gave the saddles' heights over their two ends within 0.008 eV of this program's on average (1.0% of their mean size), and 0.04 eV at worst."], "outcome": "On the lowest proposed path DFT found no saddle, and its products relaxed straight back to the reactants. The path may rise further, so the barrier is a lower bound for it. The top is no stationary point: DFT relaxed it with its reacting coordinates held where PET-MAD's path was highest, and with springs on any other bond within the adsorbate that was about to part.", "top_above_the_reactants_eV": {"covered": {"rev-vdW-DF2": 0.36, "r²SCAN+rVV10": 0.43, "optB88-vdW": 0.34, "RPBE": 0.33, "range": "0.10 eV, 27% of their mean size (0.09 eV without RPBE)"}}, "top_above_the_free_molecule_eV": {"covered": {"rev-vdW-DF2": -1.4, "r²SCAN+rVV10": -1.69, "optB88-vdW": -1.39, "RPBE": 0.19, "range": "1.88 eV, 161% of their mean size (0.30 eV without RPBE)", "signs": "differ, but only by RPBE's"}}, "entrance": "PET-MAD pressed the molecule through the layer onto the slab and lifted it off in several ways, and DFT relaxed only the highest point of the lowest one or two, with the height of its centre held and springs that keep its bonds from stretching far, which can raise it. A point whose layer then moved by over 0.8 Å is passed over, so the easiest way in may be lower. It lay 4.6 Å from the slab, and at -0.25 eV against the free molecule in rev-vdW-DF2. So no clear barrier over the gas was seen, but the potential may hide one further in.", "rates": {"about": "By transition-state theory, at kT/h over the highest in free energy of the top and the two sides, with no tunnelling, diffusion or count of equivalent paths. Where two fragments meet, a constant is per site, and is to be multiplied by both coverages. The adsorbate's atoms vibrate harmonically on a rigid slab, with imaginary modes and those under 50 cm⁻¹ raised to that, which understates the entropy of what is loosely bound. They leave out the layer's own vibrations and the entropy of its arrangements. The products apart have no energy here, so no rise to them is counted.", "°C": [200, 300, 400], "forward": {"rev-vdW-DF2_zero_point_change_to_the_top_eV": 0.0, "rev-vdW-DF2_prefactor_over_the_top_at_300_°C_per_s": "3.1e+12", "log10_rate_constant_per_s": {"rev-vdW-DF2": [8.7, 9.3, 9.8], "r²SCAN+rVV10": [7.9, 8.7, 9.3], "optB88-vdW": [8.8, 9.5, 9.9], "RPBE": [9.0, 9.7, 10.1], "range": [1.1, 1.0, 0.8], "range_without_RPBE": [0.9, 0.8, 0.6]}}, "from_the_gas": {"about": "Of an ideal gas that is trapped at every collision, and then either leaves or takes this step, on 15 sites a nm². It assumes a free way to where the path begins, which may be a ready hole in the layer, so the real chance may be orders of magnitude lower.", "collisions_per_site_and_s_at_10_Pa": [8400.0, 7600.0, 7000.0], "log10_chance_per_collision_if_the_way_in_is_free": {"rev-vdW-DF2": [0.0, 0.0, 0.0], "r²SCAN+rVV10": [0.0, 0.0, 0.0], "optB88-vdW": [0.0, 0.0, 0.0], "RPBE": [-9.4, -8.8, -8.4], "range": [9.4, 8.8, 8.4], "range_without_RPBE": [0.0, 0.0, 0.0]}}}, "in_rev-vdW-DF2": {"apart": {"Al(CH3)2Cl*": "Al to 2 Al and 2 Ir; C to 1 Ir", "CH3*": "C to 1 Ir"}, "along_the_path": {"before": {"eV_against_the_top_on_the_structures_mesh": -0.34, "parting_Al1–C2_Å": 2.44, "bonded": "Al to 2 Al and 2 Ir; C to 1 Ir"}, "top": {"eV_against_the_top_on_the_structures_mesh": 0.0, "parting_Al1–C2_Å": 3.82, "bonded": "Al to 1 Ir; C to 1 Ir"}}, "at_the_top": {"bonds_to_the_slab_Å": {"Al1–Ir(s)": [2.4], "C2–Ir(s)": [2.17]}, "own_bonds_Å": {"Al1–C6": 1.98, "Al1–Cl10": 2.21}, "bader_charge_e": 0.35, "bader_charges_e": {"Al1": 2.1, "C2": -0.15, "C6": -0.71, "Cl10": -0.82}, "work_function_eV": {"the_layer_alone": 3.97, "with_it": 4.43}, "wavenumbers_cm-1": "48 79 97 103 112 118 164 209 245 262 275 405 446 608 618 663 744 749 1174 1192 1397 1404 1409 1421 2935 2948 2998 3016 3027 3031", "to_the_nearest_spectators_Å": ["H9–H(l) 1.92", "Al1–H(l) 2.24", "Cl10–H(l) 2.51"], "structure_Å": "Al1 0.00 0.00 2.26; C2 2.20 3.12 2.09; H3 1.74 2.28 2.63; H4 1.72 4.04 2.43; H5 3.24 3.18 2.42; C6 -1.29 0.35 3.72; H7 -0.69 0.74 4.56; H8 -1.80 -0.55 4.09; H9 -2.06 1.10 3.49; Cl10 1.84 -0.41 3.42; Ir(s) 0.22 0.30 -0.11; Ir(s) 2.00 2.81 -0.05; H(l) -3.14 2.39 2.56; H(l) -0.41 -2.16 2.70; H(l) 3.62 -1.96 2.56"}}, "notes": ["The clean face's top is no saddle."], "notes_on_the_results": {"doubts": ["Another path has a saddle in rev-vdW-DF2, at +1.17 eV from this top."]}, "run_times": ["a search for a fragment's layers with the learned potential PET-MAD (144 atoms): 3,051 s on 16 vCPUs (AMD EPYC).", "anneals by molecular dynamics, and relaxations with a learned potential, and not DFT (88 atoms): 95 s on one shared H100.", "relaxations with a learned potential, and not DFT (88 atoms): 2 s on one shared H100.", "rev-vdW-DF2 relaxation of a slab in our DFT code, 4 runs (88 atoms): 91 to 129 s each on 16 vCPUs (AMD EPYC).", "rev-vdW-DF2 single point on a slab in our DFT code, with a search for lower electronic states, 3 runs (88 to 98 atoms): 20 to 283 s each on 16 vCPUs (AMD EPYC, Intel Xeon).", "a search for a fragment's poses with the learned potential PET-MAD (74 atoms): 494 s on 16 vCPUs (AMD EPYC).", "a search for a step's saddles with the learned potential PET-MAD, 2 runs (74 to 98 atoms): 607 to 2,440 s each on 16 vCPUs (Intel Xeon).", "a search for a fragment's poses among spectators with the learned potential PET-MAD (98 atoms): 748 s on 16 vCPUs (AMD EPYC).", "rev-vdW-DF2 search for a saddle and its ends in our DFT code, with the learned potential PET-MAD choosing the steps (98 atoms): 1,480 s on 16 vCPUs (Intel Xeon).", "r²SCAN+rVV10 single point on a slab in our DFT code, with a search for lower electronic states, 2 runs (88 to 98 atoms): 162 to 173 s each on 16 vCPUs (AMD EPYC, Intel Xeon).", "optB88-vdW single point on a slab in our DFT code, with a search for lower electronic states, 2 runs (88 to 98 atoms): 49 to 61 s each on 16 vCPUs (AMD EPYC, Intel Xeon).", "RPBE single point on a slab in our DFT code, with a search for lower electronic states, 2 runs (88 to 98 atoms): 39 to 58 s each on 16 vCPUs (AMD EPYC, Intel Xeon).", "rev-vdW-DF2 force constants of an adsorbate by finite differences in our DFT code, 2 runs (98 atoms): 987 to 1,306 s each on 16 vCPUs (Intel Xeon)."]}